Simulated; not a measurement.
{"series": "The ions of ZrFX, in the gas", "what_changes": "the ligand X", "about": "These values are gathered from the members' own records, and the series may have further members that aren't given here. A pair of members is compared in the methods that have both. The methods disagree on it if two put it in opposite orders, each by more than any stated margin, and it's otherwise too close to tell if one is within that margin. Signs are counted likewise. A percentage is null where the mean size is within the margin. Agreement between methods doesn't show that they're right.", "quantities": [{"quantity": "the vertical ionisation energy, in eV", "methods_and_checks": ["Single points in PySCF, in a triple-zeta basis with diffuse functions (quadruple zeta for CCSD(T)), on ωB97X-D3(BJ) structures, with a shared spin–orbit shift and, unless the value is vertical, zero-point energy. A member may never have been made. The check that follows covers only the members that are marked as within it. On 24 measured vertical ionisation energies of transition metals' compounds (d⁰ and d¹⁰ halides and oxides, metallocenes and two carbonyls), ωB97M-V is off by a mean of 0.22 eV (2.3%), which passes the limit of 5% that was set beforehand, as do its trends."], "members": [{"member": "ZrCpF (X = Cp)", "ωB97M-V": 6.0, "PBE0-D3(BJ)": 6.16, "r²SCAN-D4": 6.25, "B2GP-PLYP-D3(BJ)": 6.14, "CCSD(T)": 6.21}, {"member": "ZrHF (X = H)", "ωB97M-V": 7.04, "PBE0-D3(BJ)": 7.2, "r²SCAN-D4": 7.26, "B2GP-PLYP-D3(BJ)": 7.12, "CCSD(T)": 7.14}, {"member": "ZrMeF (X = Me)", "note": "The singlet of ZrMeF lies too close to its triplet to be sure of its spin.", "ωB97M-V": 6.75, "PBE0-D3(BJ)": 6.87, "r²SCAN-D4": 6.87, "B2GP-PLYP-D3(BJ)": 6.81, "CCSD(T)": 6.91}, {"member": "ZrFCl (X = Cl)", "note": "It's within the check. The lowest state of ZrFCl⁺ at the neutral's structure differs from the neutral's by more than one electron's orbital, so a spectrum's first strong band may be another's.", "ωB97M-V": 7.29, "PBE0-D3(BJ)": 7.44, "r²SCAN-D4": 7.46, "B2GP-PLYP-D3(BJ)": 7.39, "CCSD(T)": 7.42}, {"member": "ZrF(NH2) (X = NH2, amido)", "note": "The singlet of ZrF(NH2) lies too close to its triplet to be sure of its spin.", "ωB97M-V": 6.56, "PBE0-D3(BJ)": 6.72, "r²SCAN-D4": 6.75, "B2GP-PLYP-D3(BJ)": 6.67, "CCSD(T)": 6.73}, {"member": "ZrF(NMe2) (X = NMe2, dimethylamido)", "note": "The methods disagree on the spin of ZrF(NMe2): the singlet is lower in ωB97M-V, by up to 0.04 eV. The relaxed ZrF(NMe2) is taken as the triplet in every method.", "ωB97M-V": 6.21, "PBE0-D3(BJ)": 6.35, "r²SCAN-D4": 6.36, "B2GP-PLYP-D3(BJ)": 6.29, "CCSD(T)": 6.36}, {"member": "ZrF(OH) (X = OH, hydroxo)", "note": "The lowest state of ZrF(OH)⁺ at the neutral's structure differs from the neutral's by more than one electron's orbital, so a spectrum's first strong band may be another's. The singlet of ZrF(OH) lies too close to its triplet to be sure of its spin.", "ωB97M-V": 6.75, "PBE0-D3(BJ)": 6.93, "r²SCAN-D4": 6.96, "B2GP-PLYP-D3(BJ)": 6.87, "CCSD(T)": 6.94}], "agreement": {"margin": 0.05, "all methods": {"on_each_member's_sign": {"agree": 7, "disagree": 0}, "on_each_pair's_order": {"agree": 20, "disagree": 0, "too_close_to_tell": 1}}, "PBE0-D3(BJ) against ωB97M-V": {"on_each_member's_sign": {"agree": 7, "disagree": 0}, "on_each_pair's_order": {"agree": 20, "disagree": 0, "too_close_to_tell": 1}, "mean_difference": 0.153, "mean_absolute_difference_as_percent_of_the_mean_size": 2.3, "mean_absolute_difference_in_changes_between_members_as_percent_of_their_mean_size": 4.0}, "r²SCAN-D4 against ωB97M-V": {"on_each_member's_sign": {"agree": 7, "disagree": 0}, "on_each_pair's_order": {"agree": 20, "disagree": 0, "too_close_to_tell": 1}, "mean_difference": 0.187, "mean_absolute_difference_as_percent_of_the_mean_size": 2.8, "mean_absolute_difference_in_changes_between_members_as_percent_of_their_mean_size": 10.0}, "B2GP-PLYP-D3(BJ) against ωB97M-V": {"on_each_member's_sign": {"agree": 7, "disagree": 0}, "on_each_pair's_order": {"agree": 20, "disagree": 0, "too_close_to_tell": 1}, "mean_difference": 0.0986, "mean_absolute_difference_as_percent_of_the_mean_size": 1.5, "mean_absolute_difference_in_changes_between_members_as_percent_of_their_mean_size": 6.1}, "CCSD(T) against ωB97M-V": {"on_each_member's_sign": {"agree": 7, "disagree": 0}, "on_each_pair's_order": {"agree": 20, "disagree": 0, "too_close_to_tell": 1}, "mean_difference": 0.159, "mean_absolute_difference_as_percent_of_the_mean_size": 2.4, "mean_absolute_difference_in_changes_between_members_as_percent_of_their_mean_size": 8.2}}}, {"quantity": "the adiabatic ionisation energy, in eV", "methods_and_checks": ["Single points in PySCF, in a triple-zeta basis with diffuse functions (quadruple zeta for CCSD(T)), on ωB97X-D3(BJ) structures, with a shared spin–orbit shift and, unless the value is vertical, zero-point energy. A member may never have been made. Each ion has the lowest form that any start reached. Other isomers weren't searched for, and may lie lower. The check that follows covers only the members that are marked as within it. On 23 measured adiabatic ionisation energies of transition metals' compounds (small oxides, carbonyls, Cp compounds and three monofluorides), ωB97M-V is off by a mean of 0.22 eV (2.9%), which passes the limit of 5% that was set beforehand, as do its trends."], "members": [{"member": "ZrCpF (X = Cp)", "ωB97M-V": 5.94, "PBE0-D3(BJ)": 6.07, "r²SCAN-D4": 6.19, "B2GP-PLYP-D3(BJ)": 6.09, "CCSD(T)": 6.15}, {"member": "ZrHF (X = H)", "ωB97M-V": 6.94, "PBE0-D3(BJ)": 7.08, "r²SCAN-D4": 7.13, "B2GP-PLYP-D3(BJ)": 7.02, "CCSD(T)": 7.04}, {"member": "ZrMeF (X = Me)", "note": "The singlet of ZrMeF lies too close to its triplet to be sure of its spin.", "ωB97M-V": 6.58, "PBE0-D3(BJ)": 6.66, "r²SCAN-D4": 6.65, "B2GP-PLYP-D3(BJ)": 6.61, "CCSD(T)": 6.64}, {"member": "ZrFCl (X = Cl)", "ωB97M-V": 7.15, "PBE0-D3(BJ)": 7.22, "r²SCAN-D4": 7.2, "B2GP-PLYP-D3(BJ)": 7.21, "CCSD(T)": 7.23}, {"member": "ZrF(NH2) (X = NH2, amido)", "note": "The singlet of ZrF(NH2) lies too close to its triplet to be sure of its spin.", "ωB97M-V": 6.41, "PBE0-D3(BJ)": 6.49, "r²SCAN-D4": 6.46, "B2GP-PLYP-D3(BJ)": 6.48, "CCSD(T)": 6.5}, {"member": "ZrF(NMe2) (X = NMe2, dimethylamido)", "note": "The methods disagree on the spin of ZrF(NMe2): the singlet is lower in ωB97M-V, by up to 0.04 eV. The relaxed ZrF(NMe2) is taken as the triplet in every method.", "ωB97M-V": 6.0, "PBE0-D3(BJ)": 6.08, "r²SCAN-D4": 6.05, "B2GP-PLYP-D3(BJ)": 6.01, "CCSD(T)": 6.04}, {"member": "ZrF(OH) (X = OH, hydroxo)", "note": "The singlet of ZrF(OH) lies too close to its triplet to be sure of its spin.", "ωB97M-V": 6.58, "PBE0-D3(BJ)": 6.67, "r²SCAN-D4": 6.65, "B2GP-PLYP-D3(BJ)": 6.66, "CCSD(T)": 6.68}], "agreement": {"margin": 0.05, "all methods": {"on_each_member's_sign": {"agree": 7, "disagree": 0}, "on_each_pair's_order": {"agree": 19, "disagree": 1, "too_close_to_tell": 1}}, "PBE0-D3(BJ) against ωB97M-V": {"on_each_member's_sign": {"agree": 7, "disagree": 0}, "on_each_pair's_order": {"agree": 19, "disagree": 0, "too_close_to_tell": 2}, "mean_difference": 0.0957, "mean_absolute_difference_as_percent_of_the_mean_size": 1.5, "mean_absolute_difference_in_changes_between_members_as_percent_of_their_mean_size": 5.6}, "r²SCAN-D4 against ωB97M-V": {"on_each_member's_sign": {"agree": 7, "disagree": 0}, "on_each_pair's_order": {"agree": 19, "disagree": 1, "too_close_to_tell": 1}, "mean_difference": 0.104, "mean_absolute_difference_as_percent_of_the_mean_size": 1.6, "mean_absolute_difference_in_changes_between_members_as_percent_of_their_mean_size": 15.8}, "B2GP-PLYP-D3(BJ) against ωB97M-V": {"on_each_member's_sign": {"agree": 7, "disagree": 0}, "on_each_pair's_order": {"agree": 19, "disagree": 1, "too_close_to_tell": 1}, "mean_difference": 0.0686, "mean_absolute_difference_as_percent_of_the_mean_size": 1.1, "mean_absolute_difference_in_changes_between_members_as_percent_of_their_mean_size": 9.5}, "CCSD(T) against ωB97M-V": {"on_each_member's_sign": {"agree": 7, "disagree": 0}, "on_each_pair's_order": {"agree": 19, "disagree": 1, "too_close_to_tell": 1}, "mean_difference": 0.0971, "mean_absolute_difference_as_percent_of_the_mean_size": 1.5, "mean_absolute_difference_in_changes_between_members_as_percent_of_their_mean_size": 10.7}}}, {"quantity": "the adiabatic electron affinity, in eV", "methods_and_checks": ["Single points in PySCF, in a triple-zeta basis with diffuse functions (quadruple zeta for CCSD(T)), on ωB97X-D3(BJ) structures, with a shared spin–orbit shift and, unless the value is vertical, zero-point energy. A member may never have been made. Each ion has the lowest form that any start reached. Other isomers weren't searched for, and may lie lower. The check that follows covers only the members that are marked as within it. On 36 measured adiabatic electron affinities of transition metals' compounds (mostly oxides and carbonyls, with only two halides), ωB97M-V is off by a mean of 0.20 eV (9.8%), which passes the limit of 12% that was set beforehand, as do its trends."], "members": [{"member": "ZrCpF (X = Cp)", "note": "The methods disagree on the spin of ZrCpF⁻: the doublet is lower in ωB97M-V, by up to 0.08 eV. The relaxed ZrCpF⁻ is taken as the quartet in every method.", "ωB97M-V": 0.48, "PBE0-D3(BJ)": 0.63, "r²SCAN-D4": 0.67, "B2GP-PLYP-D3(BJ)": 0.48, "CCSD(T)": 0.57}, {"member": "ZrHF (X = H)", "note": "In the reference determinant of CCSD(T), ZrHF⁻ is a mixture of spins (⟨S²⟩ is 0.93, against 0.75 for a pure doublet), which makes CCSD(T) and B2GP-PLYP-D3(BJ) less sure.", "ωB97M-V": 0.84, "PBE0-D3(BJ)": 0.75, "r²SCAN-D4": 0.75, "B2GP-PLYP-D3(BJ)": 0.74, "CCSD(T)": 0.99}, {"member": "ZrMeF (X = Me)", "note": "The singlet of ZrMeF lies too close to its triplet to be sure of its spin. In the reference determinant of B2GP-PLYP-D3(BJ), ZrMeF⁻ is a mixture of spins (⟨S²⟩ is 1.04, against 0.75 for a pure doublet), which makes B2GP-PLYP-D3(BJ) less sure.", "ωB97M-V": 0.89, "PBE0-D3(BJ)": 0.73, "r²SCAN-D4": 0.73, "B2GP-PLYP-D3(BJ)": 0.8, "CCSD(T)": 1.03}, {"member": "ZrFCl (X = Cl)", "note": "The methods disagree on the spin of ZrFCl⁻: the quartet is lower in r²SCAN-D4, by up to 0.04 eV. The relaxed ZrFCl⁻ is taken as the doublet in every method. In r²SCAN-D4 the vertical affinity is above the adiabatic one, by up to 0.11 eV in electronic energy, which a method's own lowest structures and states couldn't give. These are single points on ωB97X-D3(BJ)'s, so at least one of the two values is poor there.", "ωB97M-V": 1.35, "PBE0-D3(BJ)": 1.09, "r²SCAN-D4": 0.96, "B2GP-PLYP-D3(BJ)": 1.3, "CCSD(T)": 1.42}, {"member": "ZrF(NH2) (X = NH2, amido)", "note": "The singlet of ZrF(NH2) lies too close to its triplet to be sure of its spin.", "ωB97M-V": 0.83, "PBE0-D3(BJ)": 0.65, "r²SCAN-D4": 0.57, "B2GP-PLYP-D3(BJ)": 0.78, "CCSD(T)": 0.94}, {"member": "ZrF(NMe2) (X = NMe2, dimethylamido)", "note": "The methods disagree on the spin of ZrF(NMe2): the singlet is lower in ωB97M-V, by up to 0.04 eV. The relaxed ZrF(NMe2) is taken as the triplet in every method.", "ωB97M-V": 0.77, "PBE0-D3(BJ)": 0.58, "r²SCAN-D4": 0.56, "B2GP-PLYP-D3(BJ)": 0.7, "CCSD(T)": 0.86}, {"member": "ZrF(OH) (X = OH, hydroxo)", "note": "The singlet of ZrF(OH) lies too close to its triplet to be sure of its spin.", "ωB97M-V": 0.88, "PBE0-D3(BJ)": 0.67, "r²SCAN-D4": 0.65, "B2GP-PLYP-D3(BJ)": 0.83, "CCSD(T)": 0.96}], "agreement": {"margin": 0.05, "all methods": {"on_each_member's_sign": {"agree": 7, "disagree": 0}, "on_each_pair's_order": {"agree": 10, "disagree": 3, "too_close_to_tell": 8}}, "PBE0-D3(BJ) against ωB97M-V": {"on_each_member's_sign": {"agree": 7, "disagree": 0}, "on_each_pair's_order": {"agree": 13, "disagree": 0, "too_close_to_tell": 8}, "mean_difference": -0.134, "mean_absolute_difference_as_percent_of_the_mean_size": 20.5, "mean_absolute_difference_in_changes_between_members_as_percent_of_their_mean_size": 51.7}, "r²SCAN-D4 against ωB97M-V": {"on_each_member's_sign": {"agree": 7, "disagree": 0}, "on_each_pair's_order": {"agree": 12, "disagree": 2, "too_close_to_tell": 7}, "mean_difference": -0.164, "mean_absolute_difference_as_percent_of_the_mean_size": 25.3, "mean_absolute_difference_in_changes_between_members_as_percent_of_their_mean_size": 74.1}, "B2GP-PLYP-D3(BJ) against ωB97M-V": {"on_each_member's_sign": {"agree": 7, "disagree": 0}, "on_each_pair's_order": {"agree": 14, "disagree": 0, "too_close_to_tell": 7}, "mean_difference": -0.0586, "mean_absolute_difference_as_percent_of_the_mean_size": 6.8, "mean_absolute_difference_in_changes_between_members_as_percent_of_their_mean_size": 13.8}, "CCSD(T) against ωB97M-V": {"on_each_member's_sign": {"agree": 7, "disagree": 0}, "on_each_pair's_order": {"agree": 16, "disagree": 0, "too_close_to_tell": 5}, "mean_difference": 0.104, "mean_absolute_difference_as_percent_of_the_mean_size": 12.1, "mean_absolute_difference_in_changes_between_members_as_percent_of_their_mean_size": 13.1}}}, {"quantity": "the peak of the total cross section for ionisation by electrons, in Å²", "methods_and_checks": ["The binary-encounter-Bethe (BEB) model, on PySCF's Hartree–Fock orbitals with its threshold moved to DFT's ionisation energy, or on G₀W₀'s levels from ωB97X-D3(BJ). Both have core potentials beyond Ne. On 1 measured peak cross section of a transition metal's compound, BEB on Hartree–Fock's levels is off by 0.30 Å² (2.0%), but that is too few to judge."], "members": [{"member": "ZrCpF (X = Cp)", "BEB on Hartree–Fock's levels": 16.2, "BEB on G₀W₀'s levels": 18.6}, {"member": "ZrHF (X = H)", "BEB on Hartree–Fock's levels": 6.48, "BEB on G₀W₀'s levels": 7.46}, {"member": "ZrMeF (X = Me)", "note": "The singlet of ZrMeF lies too close to its triplet to be sure of its spin.", "BEB on Hartree–Fock's levels": 9.07, "BEB on G₀W₀'s levels": 10.4}, {"member": "ZrFCl (X = Cl)", "BEB on Hartree–Fock's levels": 8.99, "BEB on G₀W₀'s levels": 9.93}, {"member": "ZrF(NH2) (X = NH2, amido)", "note": "The singlet of ZrF(NH2) lies too close to its triplet to be sure of its spin.", "BEB on Hartree–Fock's levels": 8.42, "BEB on G₀W₀'s levels": 9.81}, {"member": "ZrF(NMe2) (X = NMe2, dimethylamido)", "note": "The methods disagree on the spin of ZrF(NMe2): the singlet is lower in ωB97M-V, by up to 0.04 eV. The relaxed ZrF(NMe2) is taken as the triplet in every method.", "BEB on Hartree–Fock's levels": 13.4, "BEB on G₀W₀'s levels": 15.5}, {"member": "ZrF(OH) (X = OH, hydroxo)", "note": "The singlet of ZrF(OH) lies too close to its triplet to be sure of its spin.", "BEB on Hartree–Fock's levels": 7.47, "BEB on G₀W₀'s levels": 8.82}], "agreement": {"BEB on G₀W₀'s levels against BEB on Hartree–Fock's levels": {"on_each_member's_sign": {"agree": 7, "disagree": 0}, "on_each_pair's_order": {"agree": 21, "disagree": 0}, "mean_difference": 1.5, "mean_absolute_difference_as_percent_of_the_mean_size": 15.0, "mean_absolute_difference_in_changes_between_members_as_percent_of_their_mean_size": 16.0}}}, {"quantity": "the mean static electronic polarisability, in Å³", "methods_and_checks": ["ωB97M-V without its VV10 term, in PySCF, with all electrons in x2c-TZVPPall and diffuse functions. The polarisability is the electronic part alone, from the dipole in small static fields. The check that follows covers only the members that are marked as within it. On 16 measured polarisabilities (of hydrides, halides, three metallocenes and OsO4), ωB97M-V is off by a mean of 0.31 Å³ (3.6%), which passes the limit of 6% that was set beforehand, as do its trends."], "members": [{"member": "ZrCpF (X = Cp)", "ωB97M-V": 16.5}, {"member": "ZrHF (X = H)", "ωB97M-V": 12.4}, {"member": "ZrMeF (X = Me)", "note": "The singlet of ZrMeF lies too close to its triplet to be sure of its spin.", "ωB97M-V": 14.0}, {"member": "ZrFCl (X = Cl)", "ωB97M-V": 12.8}, {"member": "ZrF(NH2) (X = NH2, amido)", "note": "The singlet of ZrF(NH2) lies too close to its triplet to be sure of its spin.", "ωB97M-V": 13.3}, {"member": "ZrF(NMe2) (X = NMe2, dimethylamido)", "note": "The methods disagree on the spin of ZrF(NMe2): the singlet is lower in ωB97M-V, by up to 0.04 eV. The relaxed ZrF(NMe2) is taken as the triplet in every method.", "ωB97M-V": 17.1}, {"member": "ZrF(OH) (X = OH, hydroxo)", "note": "The singlet of ZrF(OH) lies too close to its triplet to be sure of its spin.", "ωB97M-V": 12.6}]}]}